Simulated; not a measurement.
{"formula": "Ti2IrZn2", "space_group": "Cmmm", "property": "electric field gradients and quadrupole couplings", "method": {"name": "r²SCAN", "program": "dft", "known_error": "These runs use the DFT code's usual PAW data, as the ground state did."}, "notes": ["The gradients are for atoms at rest. Vzz is the tensor's principal value of largest size. A coupling is the size of eQVzz/h, for the isotope's tabulated quadrupole moment Q (Stone, IAEA, INDC(NDS)-0833, 2021).", "Spin–orbit coupling is left out, which can move the gradients at and beside Ir. In our tests it moved some heavy elements' by next to nothing, and Bi's in Bi₂Se₃ by over half.", "The gradients are those of the magnetic state, whose order, uneven filling of the orbitals or slight distortion can give a site a gradient or an asymmetry that the structure's symmetry forbids. Where it makes a site's atoms differ, the largest is given. An NQR line leaves out the hyperfine field of that order, which would split it.", "The remaining notes are on the crystal's structure and ground state.", "r²SCAN can give a metal moments that are too large, or that the real one lacks, and can choose the wrong order."], "caution": "Some of these results are doubtful; see the notes after them.", "values": {"sites": {"Ti": {"Vzz_1e21_V_per_m2": -2.59, "asymmetry": 0.42, "isotope": "49Ti", "quadrupole_coupling_size_MHz": 15.5, "highest_NQR_line_MHz": 3.26}, "Ir": {"Vzz_1e21_V_per_m2": -3.13, "asymmetry": 0.42, "Vzz_axis": "along c (towards a neighbouring Ir)", "isotope": "191Ir", "quadrupole_coupling_size_MHz": 61.8, "highest_NQR_line_MHz": 31.8}, "Zn": {"Vzz_1e21_V_per_m2": 8.24, "asymmetry": 0.32, "isotope": "67Zn", "quadrupole_coupling_size_MHz": 24.3, "highest_NQR_line_MHz": 7.15}}}, "structure": {"cell": {"a": 4.026, "b": 12.959, "c": 2.853}, "sites": [["Ti", "4i", 0, 0.1003, 0], ["Ir", "2c", 0.5, 0, 0.5], ["Zn", "4j", 0, 0.3, 0.5]], "relaxed_in": "r²SCAN", "starting_structure": "a calculated one from the Alexandria database"}, "ground_state": {"method": "r²SCAN", "program": "dft", "energy_above_hull_meV_per_atom": 80, "magnetic_order": "antiferromagnetic"}, "notes_on_the_results": {"notes": ["By Löwdin's projections in the DFT code, Ir's d orbitals hold 8.08 electrons, and dxy + dx²−y² − (dxz + dyz)/2 − dz² is +0.05, with z along the axis of Vzz. These counts move charge from anions to cations, so they compare only between sites with like neighbours, and to about 0.03 electron. A positive imbalance makes Vzz more positive, but uneven p orbitals, which aren't counted, often outweigh it.", "The gradient at Ir is less sure than the known error says.", "At Ti and Zn, a coarser mesh of k-points may change the gradient by up to a quarter, or by 0.04 × 10²¹ V/m² where it is small."]}, "run_times": {"this_property": ["r²SCAN single point with electric field gradients (10 atoms, 2,720 k-points, spin-polarised): 77 s on 16 vCPUs (Intel Xeon).", "r²SCAN single point with electric field gradients on a coarser k-mesh as a check (10 atoms, 1,248 k-points, spin-polarised): 28 s on 16 vCPUs (Intel Xeon).", "r²SCAN single point (10 atoms, 576 k-points, spin-polarised): 31 s on 16 vCPUs (AMD EPYC).", "Together these used 36 vCPU-minutes."]}}